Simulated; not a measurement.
{"stack_from_the_bottom_up": "WSi2(110) | about 10 Å of melt-quenched TiN | WSi2(110)", "subject": "The electrical resistance and the adhesion of a thin melt-quenched film between two conductors, as at the floor of a via in a chip's wiring.", "series": ["Conductors on both sides of about 10 Å of melt-quenched TiN (what changes is the conductor)", "Liners between two crystals of WSi2(110) (what changes is the liner, which is one sheet, a film of about 1 nm, or a few such films)"], "method": {"structure": "Plane-wave PAW r²SCAN in our DFT code, at 0 K, with a smooth cutoff centred on 510 eV and no spin–orbit coupling. The slab has 230 atoms and 89 Å², with vacuum beyond it and a dipole correction. Its crystals share one plane lattice, at which each bulk was relaxed along the normal. Each lead's outer planes keep that bulk's spacing, and the upper ones move as one block. The rest was relaxed with 10 k-points in the plane and 0.2 eV of Gaussian smearing, without spin.", "search": "The film's atoms were placed at random and heated to 4750 K between frozen leads, at a chosen density, on the learned potential PET-MAD-XS. It was cooled at once or within up to 7 ps (with every mass set to 40 u), and then briefly warmed to 700 K with the leads and its thickness free. Of 45 such quenches, PET-MAD picked the lowest that kept both leads whole and were nowhere much ordered, or else the least ordered. r²SCAN relaxed 3, which can order one further, and its lowest is given. So they're small samples of a very fast quench, chosen against order, and neither the film's lowest form nor a deposited film.", "resistance": "Landauer transmission at zero bias between two semi-infinite perfect crystals, from plane-wave PAW DFT in our DFT code, in r²SCAN, PBEsol, LAK (the meta-GGA of Lebeda, Aschebrock and Kümmel) and PBEsol+SOC (with spin–orbit coupling), all on one structure. The junction's potential comes from a slab of 380 atoms, with about 15 Å or more of each crystal, k-points that span 38 Å or more, a Gaussian smearing of 0.1 eV and no search for lower electronic states. Each crystal's potential comes from a bulk run of its own. The plane waves fade out smoothly around 510 eV in r²SCAN, 480 eV in PBEsol, 570 eV in LAK and 480 eV in PBEsol+SOC. The conductance per area, G, is averaged over the electrons' energies at 300 K, with the atoms at rest, and is summed over 58 inequivalent k-points in r²SCAN, on a fixed mesh of 14×8. With G₁ and G₂ the perfect crystals' ballistic conductances, the specific resistance is 1/G − (1/G₁ + 1/G₂)/2, a formula that takes the arriving electrons' directions to be randomised. 1 fΩ m² is 10⁻¹⁵ Ω m².", "adhesion": "The stack is parted at the weakest rigid cut that was found, which may run through the film, along one of its faces or just inside a lead. The rigid work of separation leaves each half's atoms as they were. The potentials ranked 81 partings, and r²SCAN their best 2. The relaxed work is the same cut's, and is lowered by any energy that the quenched film frees by rearranging, so that cut or another may relax to much less. The whole film is also parted rigidly from each lead, which strips off any of its light atoms that have bonded to that lead, and can leave one with no neighbour. Each half keeps the stack's plane lattice, and for the relaxed work was shaken and relaxed by r²SCAN, with no search for reconstructions. The energies are single points with 20 k-points and 0.15 eV of smearing, extrapolated to none, each with a search for lower electronic states, which tries other magnetic orders in r²SCAN only. PBEsol and RPBE use r²SCAN's structures, scaled evenly to their own mean volume of the two leads."}, "checks_and_errors": {"resistance": "This method missed its lab check. On sharp joins of 27 pairs of elemental metals, the main method differed from the resistances measured in cold, mostly sputtered multilayers by a factor of 1.8 on average, with 16 too high, and several off by over threefold. A magnet counted by a quarter of the sum of its two spins' resistances. Without the 4 pairs that mix most in those samples the mean factor was 1.6. Where two pairs' measurements differ by over 75%, it ordered them rightly 83% of the time. Through a layer of h-BN it was many orders of magnitude under the one measurement, whose transferred sheet may not have been in clean contact. We found no usable measurement for a conducting liner, a residue or a compound's join. As a second code, SIESTA with TBtrans repeated 88 of our smaller junctions in PBEsol, on the same structures and by the same formula. Of those, 53 had a liner or residue, and 81 were drawn at random. It gave no result on 2 more. It hadn't finished 2 more. Our DFT code's whole resistance differed from SIESTA's by a median 1.9%, and by at most 17%.", "adhesion": "Works of adhesion missed our lab check, on 12 similar pairs, nearly all with Cu. Clean cells at 0 K differed from the measurements, most of which were made hot, by 99% of their size on average (10 too high).", "our_tests_of_these_stacks": "In 12 stacks without a quenched film, longer leads with refined k-points moved the resistance by under 4%, but by 9% through graphene, and in eight denser k-points moved the work by under 1%. The other samples show how much the arrangement matters. No wider repeat or slower quench was tried.", "limits": "Each sample is one small periodic patch, whose atoms are at rest. Semilocal functionals can make an oxide or a nitride conduct too well."}, "layers_in_r²SCAN": {"lower WSi2": {"crystal": "C11b", "surface_cells": 5, "principal_strains_in_the_plane_percent": [0.0, 0.0], "strain_along_the_normal_percent": 0.0}, "TiN": {"atoms": {"Ti": 40, "N": 40}, "atoms_per_nm2": 90.3, "range_of_their_heights_A": 9.16}, "upper WSi2": {"crystal": "C11b", "surface_cells": 5, "principal_strains_in_the_plane_percent": [0.0, 0.0], "strain_along_the_normal_percent": 0.0, "least_angle_between_its_closest_rows_and_those_of_the_crystal_below_deg": 0}}, "resistance": {"by_method": {"r²SCAN": {"specific_resistance_fOhm_m2": 14.3, "conductance_per_fOhm_m2": 0.04567, "perfect_crystal's_ballistic_conductance_per_fOhm_m2": 0.132, "percent_of_channels_reflected": 65.4, "change_in_the_resistance_on_every_other_k_point_percent": -4.0}, "PBEsol": {"specific_resistance_fOhm_m2": 13.6, "conductance_per_fOhm_m2": 0.04806, "perfect_crystal's_ballistic_conductance_per_fOhm_m2": 0.138, "percent_of_channels_reflected": 65.1, "program's_estimate_of_the_k_sum's_error_in_the_conductance_percent": 1.0}, "LAK": {"specific_resistance_fOhm_m2": 14.9, "conductance_per_fOhm_m2": 0.044, "perfect_crystal's_ballistic_conductance_per_fOhm_m2": 0.129, "percent_of_channels_reflected": 65.8, "change_in_the_resistance_on_every_other_k_point_percent": -3.6}, "PBEsol+SOC": {"specific_resistance_fOhm_m2": 13.6, "conductance_per_fOhm_m2": 0.04708, "perfect_crystal's_ballistic_conductance_per_fOhm_m2": 0.131, "percent_of_channels_reflected": 64.2, "change_in_the_resistance_on_every_other_k_point_percent": -2.1}}, "range_across_methods_as_percent_of_their_mean": 9.9, "what_it_adds_to_a_via_of_10_by_10_nm_in_r²SCAN_ohm": 143}, "adhesion": {"the weakest cut": {"rigid_work_of_separation_J_m2": {"r²SCAN": 3.26, "PBEsol": 3.52, "RPBE": 2.75}, "relaxed_work_of_separation_J_m2": {"r²SCAN": 2.12, "PBEsol": 2.35, "RPBE": 1.57}, "where": "The cut parts the whole film cleanly from the upper lead.", "work_functions_of_the_relaxed_faces_in_r²SCAN_eV": {"lower half": 4.13, "upper half": 4.24}}, "lower WSi2 | TiN": {"rigid_work_of_parting_the_whole_film_from_that_lead_J_m2": {"r²SCAN": 3.4, "PBEsol": 3.69, "RPBE": 2.88}}, "TiN | upper WSi2": {"rigid_work_of_parting_the_whole_film_from_that_lead_J_m2": {"r²SCAN": 3.26, "PBEsol": 3.52, "RPBE": 2.75}}}, "other_samples": [{"r²SCAN_energy_over_the_given_form_J_m2": 0.129, "r²SCAN_specific_resistance_fOhm_m2": 14.5, "doubts": ["Some of these results are doubtful; see the notes after them."], "r²SCAN_rigid_work_of_separation_J_m2": 3.13, "r²SCAN_relaxed_work_of_separation_J_m2": 2.02, "notes": ["The film is disordered, apart from any layering.", "The cut parts the whole film cleanly from the lower lead.", "As the halves relaxed, 5 of the film's 80 atoms moved by over 0.5 Å, and the furthest went 0.7 Å."], "notes_on_the_results": {"doubts": ["In r²SCAN: a crystal has few channels. "]}}, {"r²SCAN_energy_over_the_given_form_J_m2": 0.135, "r²SCAN_specific_resistance_fOhm_m2": 18.5, "doubts": ["Some of these results are doubtful; see the notes after them."], "r²SCAN_rigid_work_of_separation_J_m2": 3.38, "r²SCAN_relaxed_work_of_separation_J_m2": 2.79, "notes": ["The film is disordered, apart from any layering.", "The cut parts the whole film cleanly from the upper lead.", "As the halves relaxed, none of the film's 80 atoms moved by over 0.5 Å, and the furthest went 0.4 Å."], "notes_on_the_results": {"doubts": ["In r²SCAN: a crystal has few channels. "]}}], "with_copper_for_comparison": {"Cu(111) | about 10 Å of melt-quenched TiN | Cu(111)": {"specific_resistance_fOhm_m2": {"r²SCAN": 4.5, "PBEsol": 4.15, "LAK": 4.62}, "rigid_work_of_separation_J_m2": {"r²SCAN": 2.14, "PBEsol": 2.34, "RPBE": 1.53}, "notes": ["The cut parts the whole film cleanly from the lower lead."]}}, "bonds_and_charges_in_r²SCAN": {"TiN": {"its_atoms": {"Ti": {"atoms": 40, "mean_bader_charge_e": 1.73}, "N": {"atoms": 40, "mean_bader_charge_e": -1.68}}, "their_neighbours": {"N-N": {"shortest_A": 2.47}, "N-Si": {"shortest_A": 1.86, "within_2.18_A": {"for_each_atom": 0.1, "mean_A": 1.94}}, "N-Ti": {"shortest_A": 1.83, "within_2.59_A": {"for_each_atom": 4.8, "mean_A": 2.1}}, "N-W": {"shortest_A": 2.03, "within_2.59_A": {"for_each_atom": 0.2, "mean_A": 2.15}}, "Ti-N": {"shortest_A": 1.83, "within_2.59_A": {"for_each_atom": 4.8, "mean_A": 2.1}}, "Ti-Si": {"shortest_A": 2.46, "within_3.07_A": {"for_each_atom": 0.7, "mean_A": 2.68}}, "Ti-Ti": {"shortest_A": 2.62, "within_3.48_A": {"for_each_atom": 7.8, "mean_A": 3.01}}, "Ti-W": {"shortest_A": 2.79, "within_3.48_A": {"for_each_atom": 0.7, "mean_A": 3.17}}}, "the_leads'_atoms_that_it_touches_beyond_that_range": {"Si": {"atoms": 20, "mean_bader_charge_e": -0.24}, "W": {"atoms": 10, "mean_bader_charge_e": 0.28}}}, "the leads' deeper relaxed planes": {"lower WSi2": {"Si": {"atoms": 20, "mean_bader_charge_e": -0.06}, "W": {"atoms": 10, "mean_bader_charge_e": 0.11}}, "upper WSi2": {"W": {"atoms": 10, "mean_bader_charge_e": 0.11}, "Si": {"atoms": 20, "mean_bader_charge_e": -0.06}}}, "net_bader_charge_e_per_nm2": {"lower WSi2": -1.1, "TiN": 2.3, "upper WSi2": -1.2}}, "notes": ["The film is disordered, apart from any layering: in its most ordered slice of 16 heavy atoms, the strongest Bragg peak off the normal has 0.83 of a lattice's amplitude, against 0.69 for random places.", "Of its 40 N atoms, the lower lead bonds to 4 and the upper to 4.", "As the halves relaxed, 5 of the film's 80 atoms moved by over 0.5 Å, and the furthest went 1.3 Å.", "In r²SCAN, PBEsol, LAK and PBEsol+SOC: a crystal has few channels. ", "r²SCAN found moments of up to 1.0 μB in the rigid lower half, counting the slab's far faces.", "PBEsol found moments of up to 0.6 μB in the rigid lower half, counting the slab's far faces.", "RPBE found moments of up to 0.8 μB in the rigid lower half, counting the slab's far faces."], "structure": {"about": "The relaxed slab. Its first 30 atoms and its next 30 are perfect crystal, which the lower and the upper lead continue.", "cell_A": [[7.8511, 0.0, 0.0], [-3.8469, 11.2863, 0.0], [0.0, 0.0, 44.0]], "atoms_A": [["Si", 5.271, 4.504, 8.771], ["Si", 1.362, 6.762, 8.771], ["Si", -2.548, 9.019, 8.771], ["Si", 5.24, -0.01, 8.771], ["Si", 1.33, 2.247, 8.771], ["Si", -1.267, 6.782, 8.771], ["Si", 2.674, 9.039, 8.771], ["Si", 2.611, 0.01, 8.771], ["Si", 6.552, 2.267, 8.771], ["Si", 2.643, 4.525, 8.771], ["W", 3.973, 6.772, 8.771], ["W", 0.063, 9.029, 8.771], ["W", 0.0, 0.0, 8.771], ["W", 3.941, 2.257, 8.771], ["W", 0.031, 4.514, 8.771], ["Si", 3.301, 3.376, 6.5], ["Si", -0.609, 5.633, 6.5], ["Si", 3.332, 7.89, 6.5], ["Si", -0.578, 10.147, 6.5], ["Si", 7.211, 1.118, 6.5], ["Si", 4.613, 5.653, 6.5], ["Si", 0.703, 7.911, 6.5], ["Si", -3.206, 10.168, 6.5], ["Si", 4.582, 1.139, 6.5], ["Si", 0.672, 3.396, 6.5], ["W", 2.002, 5.643, 6.5], ["W", -1.908, 7.9, 6.5], ["W", 2.034, 10.158, 6.5], ["W", 1.971, 1.129, 6.5], ["W", 5.912, 3.386, 6.5], ["W", 1.038, 2.185, 34.656], ["W", 1.101, 11.214, 34.656], ["W", -2.84, 8.957, 34.656], ["W", 1.07, 6.7, 34.656], ["W", 4.98, 4.442, 34.656], ["Si", 6.278, 2.175, 34.656], ["Si", -1.51, 11.204, 34.656], ["Si", 2.4, 8.947, 34.656], ["Si", -1.541, 6.689, 34.656], ["Si", 2.368, 4.432, 34.656], ["Si", -0.26, 4.452, 34.656], ["Si", 3.65, 2.195, 34.656], ["Si", 3.712, 11.224, 34.656], ["Si", -0.229, 8.967, 34.656], ["Si", 3.681, 6.71, 34.656], ["W", 6.919, 1.056, 36.927], ["W", -0.869, 10.085, 36.927], ["W", 3.04, 7.828, 36.927], ["W", -0.901, 5.571, 36.927], ["W", 3.009, 3.314, 36.927], ["Si", 4.308, 1.046, 36.927], ["Si", 4.371, 10.075, 36.927], ["Si", 0.429, 7.818, 36.927], ["Si", 4.339, 5.561, 36.927], ["Si", 0.398, 3.303, 36.927], ["Si", 5.62, 3.324, 36.927], ["Si", 1.679, 1.067, 36.927], ["Si", 1.742, 10.096, 36.927], ["Si", -2.199, 7.838, 36.927], ["Si", 1.71, 5.581, 36.927], ["Si", 3.387, 7.887, 15.528], ["Si", -0.498, 10.185, 15.45], ["Si", 7.215, 1.191, 15.709], ["Si", 3.291, 3.391, 15.639], ["Si", -0.679, 5.561, 15.519], ["Si", -3.109, 10.174, 15.479], ["Si", 4.569, 1.135, 15.747], ["Si", 0.71, 3.437, 15.643], ["Si", 4.604, 5.586, 15.461], ["Si", 0.596, 7.927, 15.532], ["W", 2.099, 10.149, 15.65], ["W", 1.996, 1.141, 15.586], ["W", 5.903, 3.375, 15.5], ["W", 1.977, 5.709, 15.626], ["W", -1.927, 7.87, 15.453], ["Si", 1.357, 6.76, 13.322], ["Si", -2.542, 9.04, 13.255], ["Si", 5.247, 0.012, 13.364], ["Si", 1.315, 2.256, 13.368], ["Si", 5.27, 4.482, 13.297], ["Si", 2.679, 9.051, 13.329], ["Si", 2.606, 0.032, 13.319], ["Si", 6.561, 2.258, 13.367], ["Si", 2.643, 4.513, 13.333], ["Si", -1.263, 6.748, 13.276], ["W", 0.082, 9.025, 13.286], ["W", 7.839, 0.003, 13.308], ["W", 3.93, 2.249, 13.328], ["W", 0.054, 4.518, 13.294], ["W", 3.955, 6.776, 13.289], ["Si", -0.603, 5.63, 11.028], ["Si", 3.324, 7.898, 11.028], ["Si", -0.578, 10.159, 11.03], ["Si", 7.206, 1.124, 11.043], ["Si", 3.299, 3.371, 11.054], ["Si", 0.712, 7.904, 11.026], ["Si", -3.213, 10.177, 11.034], ["Si", 4.583, 1.138, 11.054], ["Si", 0.677, 3.388, 11.039], ["Si", 4.614, 5.646, 11.028], ["W", -1.907, 7.902, 11.029], ["W", 2.033, 10.16, 11.041], ["W", 1.969, 1.131, 11.042], ["W", 5.914, 3.383, 11.044], ["W", 2.003, 5.641, 11.034], ["W", -0.876, 5.553, 27.89], ["W", 2.957, 3.333, 27.908], ["W", 6.976, 1.06, 27.772], ["W", -0.869, 10.008, 27.893], ["W", 3.071, 7.876, 27.88], ["Si", 4.392, 5.519, 27.758], ["Si", 0.37, 3.359, 27.857], ["Si", 4.318, 1.094, 27.728], ["Si", -3.371, 10.108, 27.877], ["Si", 0.389, 7.738, 27.98], ["Si", -2.194, 7.759, 28.038], ["Si", 1.714, 5.562, 27.813], ["Si", 5.541, 3.273, 27.828], ["Si", 1.705, 1.111, 27.813], ["Si", 1.714, 10.136, 27.834], ["W", 4.991, 4.446, 30.123], ["W", 1.028, 2.17, 30.133], ["W", 1.106, 11.218, 30.088], ["W", -2.846, 8.966, 30.142], ["W", 1.088, 6.701, 30.148], ["Si", 2.369, 4.428, 30.083], ["Si", 6.28, 2.176, 30.081], ["Si", -1.504, 11.228, 30.104], ["Si", 2.398, 8.967, 30.11], ["Si", -1.542, 6.682, 30.187], ["Si", 3.691, 6.684, 30.108], ["Si", -0.257, 4.449, 30.109], ["Si", 3.647, 2.194, 30.068], ["Si", 3.716, 11.233, 30.077], ["Si", -0.219, 8.963, 30.144], ["W", 3.01, 3.313, 32.381], ["W", 6.912, 1.055, 32.383], ["W", -0.868, 10.089, 32.389], ["W", 3.043, 7.831, 32.393], ["W", -0.896, 5.567, 32.399], ["Si", 0.397, 3.302, 32.386], ["Si", 4.305, 1.052, 32.383], ["Si", 4.364, 10.088, 32.398], ["Si", 0.437, 7.822, 32.4], ["Si", 4.337, 5.558, 32.392], ["Si", 1.721, 5.571, 32.401], ["Si", 5.622, 3.318, 32.376], ["Si", 1.678, 1.066, 32.38], ["Si", 1.744, 10.099, 32.382], ["Si", -2.2, 7.838, 32.409], ["Ti", 5.706, 1.696, 24.373], ["N", -2.322, 10.765, 17.052], ["N", 6.683, 1.214, 22.625], ["Ti", 0.329, 5.306, 24.738], ["N", 3.455, 7.769, 19.24], ["Ti", -1.023, 7.959, 20.489], ["Ti", -1.895, 6.52, 23.227], ["Ti", -0.473, 6.449, 18.035], ["N", -0.384, 4.271, 26.215], ["Ti", 4.138, 9.259, 20.768], ["N", 2.919, 8.114, 25.869], ["Ti", -0.811, 9.269, 17.832], ["Ti", 0.103, 0.688, 21.003], ["N", 0.446, 8.21, 19.071], ["Ti", 3.428, 8.105, 23.622], ["N", 4.772, 6.582, 24.771], ["Ti", 5.512, 4.632, 25.459], ["N", 2.654, 7.818, 21.758], ["N", -2.577, 7.98, 21.944], ["N", 7.046, 0.96, 25.55], ["Ti", 0.821, 8.016, 22.832], ["N", 3.909, 2.365, 21.598], ["N", -1.192, 4.761, 23.621], ["Ti", 3.878, 2.44, 17.958], ["N", 2.062, 2.508, 18.826], ["N", 4.122, 5.493, 22.35], ["Ti", 1.665, 10.805, 22.629], ["Ti", 4.364, 6.615, 20.825], ["N", -2.188, 9.553, 19.412], ["Ti", 0.911, 10.044, 19.99], ["N", 1.87, 9.442, 24.017], ["N", -1.865, 6.229, 19.669], ["Ti", 2.808, 2.44, 23.653], ["N", 1.822, 6.62, 24.1], ["N", 2.488, 9.938, 17.772], ["Ti", 1.766, 7.066, 20.172], ["N", 0.129, 6.629, 21.669], ["Ti", -1.725, 9.337, 23.011], ["Ti", 3.366, 0.28, 25.49], ["N", 1.846, 1.21, 24.922], ["N", 0.009, 0.902, 19.032], ["N", -0.731, 9.74, 25.799], ["Ti", 3.14, 10.104, 25.682], ["N", 3.991, 4.475, 18.386], ["N", 1.392, 1.861, 22.217], ["Ti", 1.922, 0.427, 18.664], ["N", 4.496, 3.293, 24.416], ["Ti", -0.112, 3.133, 22.763], ["N", -0.681, 7.8, 24.202], ["Ti", 1.906, 8.082, 17.618], ["N", 5.673, 2.311, 18.818], ["Ti", 5.58, 1.808, 20.776], ["Ti", 3.011, 0.424, 21.852], ["N", -3.183, 9.663, 24.392], ["Ti", 1.968, 4.493, 18.538], ["Ti", 0.041, 2.549, 18.01], ["N", -2.036, 7.697, 17.527], ["Ti", 3.07, 6.235, 25.623], ["N", -2.625, 10.703, 21.909], ["Ti", 4.221, 6.416, 17.857], ["Ti", 2.239, 2.989, 20.846], ["Ti", 4.995, 3.892, 22.552], ["Ti", 2.137, 5.364, 22.507], ["Ti", -2.174, 8.367, 25.629], ["N", -0.031, 9.663, 21.757], ["N", 3.952, 0.098, 18.878], ["N", -0.139, 4.47, 18.66], ["N", 1.931, 6.175, 17.699], ["Ti", 4.399, 9.18, 17.798], ["Ti", 0.832, 8.483, 25.587], ["Ti", 0.55, 0.397, 23.636], ["N", 4.143, 0.606, 23.675], ["N", 1.979, 5.03, 20.463], ["Ti", -0.123, 5.012, 20.636], ["Ti", 6.068, 0.496, 18.064], ["Ti", 5.751, 4.222, 19.112], ["N", 2.529, 10.719, 20.695], ["N", 6.361, 3.628, 21.076], ["N", 1.406, 3.898, 24.02], ["Ti", 0.565, 2.496, 25.564]]}, "run_times": ["r²SCAN relaxation of a bulk crystal, in our DFT code (3 atoms): 10 s on 16 vCPUs (AMD EPYC).", "r²SCAN relaxation of the bulk crystals on their common plane lattice, in our DFT code (3 atoms): 31 s on 16 vCPUs (AMD EPYC).", "melting and quenching of the film with the learned potentials PET-MAD-XS and PET-MAD (230 atoms): 1,889 s on 16 vCPUs (AMD EPYC).", "r²SCAN relaxation of the stack, in our DFT code, 3 runs (230 atoms): 1,142 to 2,050 s each on 32 vCPUs (AMD EPYC, Intel Xeon).", "r²SCAN single point, in our DFT code, 14 runs (155 to 230 atoms): 116 to 439 s each on one H100.", "search for the weakest rigid cut with the learned potentials PET-MAD-XS and PET-MAD, 3 runs (230 atoms): 168 to 226 s each on 16 vCPUs (AMD EPYC).", "r²SCAN single point, in our DFT code, 9 runs (75 atoms): 667 to 4,537 s each on 16 vCPUs (AMD EPYC, AMD EPYC 9R45, Intel Xeon).", "r²SCAN relaxation of one of the parted halves, in our DFT code, 5 runs (155 atoms): 38 to 53 s each on one H100.", "PBEsol relaxation of a bulk crystal, in our DFT code (3 atoms): 25 s on 16 vCPUs (AMD EPYC).", "PBEsol single point, in our DFT code, 4 runs (155 to 230 atoms): 52 to 69 s each on one H100.", "RPBE relaxation of a bulk crystal, in our DFT code (3 atoms): 16 s on 16 vCPUs (AMD EPYC).", "RPBE single point, in our DFT code, 4 runs (155 to 230 atoms): 48 to 86 s each on one H100.", "r²SCAN relaxation of one of the parted halves, in our DFT code, 3 runs (75 atoms): 96 to 183 s each on 16 vCPUs (AMD EPYC, AMD EPYC 9R45).", "PBEsol single point, in our DFT code, 3 runs (75 atoms): 540 to 956 s each on 16 vCPUs (Intel Xeon).", "RPBE single point, in our DFT code, 3 runs (75 atoms): 464 to 1,038 s each on 16 vCPUs (AMD EPYC, Intel Xeon).", "r²SCAN transmission in our DFT code, 4 runs (380 atoms): 164 to 1,392 s each on one H100.", "PBEsol transmission in our DFT code, 2 runs (380 atoms): 150 to 954 s each on one H100.", "LAK transmission in our DFT code (380 atoms): 237 s on one H100.", "PBEsol+SOC transmission in our DFT code (380 atoms): 1,413 s on one H100."]}